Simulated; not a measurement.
{"formula": "BaCa2V2O8", "space_group": "R-3", "property": "quasiparticle band gap", "method": {"name": "G₀W₀ from r²SCAN with the DFT code's correction for the incomplete basis, without phonons or spin–orbit coupling, but for the values that name the coupling", "program": "The DFT code, with the basis correction from", "known_error": "In our tests on 28 compounds of Ti, V or Cr, G₀W₀ from r²SCAN with the basis correction and the self-energy's diagonal alone missed 9 measured band gaps by 0.3 eV on average (by 6% in the median) and by 0.9 at worst, and was too wide in 7 and too narrow in 2. It lay from 0.27 eV below to 2.61 eV above the 19 measured optical gaps, which excitons can lower, and differed from them by 32% in the median. Spin–orbit coupling was included in 24 of those tests."}, "notes": ["For the gap with spin–orbit coupling, each band edge is moved as the coupling moves it in r²SCAN.", "Excitons absorb light below this gap: by some tens of meV in a covalent semiconductor, by up to several tenths of an eV in an oxide, and by 1 to 4 eV where molecular ions or separate groups, such as NO₂⁻ or VO₄³⁻, hold them.", "Coordinates of k are in the reciprocal axes of the conventional cell."], "structure": {"cell": {"a": 5.562, "c": 19.838}, "sites": [["Ba", "3a", 0, 0, 0], ["Ca", "6c", 0, 0, 0.199], ["V", "6c", 0, 0, 0.4115], ["O", "6c", 0, 0, 0.3264], ["O", "18f", 0.0096, 0.4191, 0.2269]], "relaxed_in": "r²SCAN", "starting_structure": "a calculated one from the Open Quantum Materials Database"}, "values": {"band_gap_eV": 5.93, "gap_type": "indirect", "valence_top_at": "zone-boundary point k = (0, 0, 1.5)", "conduction_bottom_at": "zone-boundary point k = (0.5, 0, 0.5)", "least_direct_gap_eV": 6.0, "least_direct_gap_at": "near k = (0.57, −0.21, 0.88)", "numerical_error_eV": 0.25, "quasiparticle_weight_at_valence_top": 0.75, "quasiparticle_weight_at_conduction_bottom": 0.75, "gap_between_the_same_states_in_r²SCAN_eV": 4.16, "gap_between_the_same_states_with_bare_exchange_eV": 16.4, "band_gap_with_spin_orbit_eV": 5.92, "least_direct_gap_with_spin_orbit_eV": 5.99}, "ground_state": {"method": "r²SCAN", "program": "dft", "energy_above_hull_meV_per_atom": 0, "band_gap_eV": 4.15, "magnetic_order": "none"}, "notes_on_the_results": {"notes": ["On 32 k-points, with the screening and the empty bands cut off at 100 eV, G₀W₀'s gap is an unconverged 6.31 eV between the final edge states. Extrapolating the mesh, from 16 and 32 points, changes that by 0.00 eV. The DFT code's own correction for the incomplete basis, taken from two further runs on that finer mesh, one without it and one with it and with the program's own choice of bands and screening cutoff, changes it by −0.37 eV. The numerical error is about ±0.25 eV, mostly from the basis. The basis's share of that error isn't measured for this crystal, but is taken as 40% of the correction, and at least 0.25 eV.", "The compact d levels of V converge very slowly with the basis in GW, so where they form a band edge, the gap rests on the DFT code's correction for that basis, and may be off by a few tenths of an eV. Its accuracy isn't established for V, where the error may be larger.", "Spin–orbit coupling changes r²SCAN's gap by under 0.02 eV.", "As is usual, this G₀W₀ takes only the self-energy's diagonal, and linearises the quasiparticle equation. The weights Z are from the runs without the basis correction.", "The DFT code gives the quasiparticle levels and their correction for the basis, and our own scripts extrapolate them in k-points and interpolate them onto a denser mesh of k-points."]}, "run_times": {"this_property": ["G₀W₀@r²SCAN quasiparticle energies with their ground state, 2 runs (13 atoms, 454 bands, 100 eV screening cutoff): 17 s (16 k-points) and 39 s (32 k-points) on 4 vCPUs (Intel Xeon).", "r²SCAN single point with band energies, 2 runs (13 atoms, 4×4×4 k-mesh, bands at 2 k-points): 7 s each on 4 vCPUs (Intel Xeon).", "G₀W₀@r²SCAN quasiparticle energies without the basis correction, with their ground state (13 atoms, 32 k-points, 454 bands, 100 eV screening cutoff): 43 s on 4 vCPUs (Intel Xeon).", "G₀W₀@r²SCAN quasiparticle energies with the basis correction, with their ground state (13 atoms, 32 k-points, 309 bands, 101 eV screening cutoff): 43 s on 4 vCPUs (Intel Xeon).", "r²SCAN+SOC single point with band energies (13 atoms, 4×4×4 k-mesh, with a search for the band edges over many further k-points): 9 s on 16 vCPUs (AMD EPYC).", "Together these used 13 vCPU-minutes."]}}